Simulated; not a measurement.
{"property": "binding of a point defect to a dislocation", "host": "BN", "host_structure": "zinc-blende", "dislocation": "perfect screw dislocation", "burgers_vector": "1/2⟨110⟩, 2.55 Å long", "line": "⟨110⟩", "form": "another bonding, which relaxed from the start 'shuffle set, in the middle of a six-membered ring' (rings as seen along the line)", "defect": "Ti in place of B", "series": ["Substitutes for B, and its vacancy, at the perfect screw dislocation (glide set) in c-BN, by defect", "Ti in place of B at the dislocations of c-BN, by dislocation"], "definition": "The defect's energy in the perfect crystal less that at its best place found at the core, each over the same cell without it, so that a positive value means attraction. The defect is defined by the atoms added and removed, and may take any shape. The main value has the Fermi level at the middle of each method's own gap, and on each side the charge that HSE06 makes stable there, among those found. The cores' own bands keep their filling.", "cell": "A periodic cell of 576 atoms, 10.2 Å long along the line, has two straight dislocations of opposite sign. Each lies 13 Å from the nearest other, and the cell was strained to cancel its mean stress, except along the line. They were begun undissociated, and the cell is too small for widely split partials. One dislocation takes the defect.", "method": "Plane-wave PAW DFT in our DFT code, at 0 K, with no vibrations or spin–orbit coupling. Every run has a cutoff of 330 eV (the middle of its fade, and below the program's default for many elements) and Gaussian smearing of 0.01 eV. r²SCAN relaxed the structures, at its own lattice. The values in HSE06 and a dielectric-dependent r²SCAN hybrid (22.4% exact exchange, which is 1/ε∞ in r²SCAN) are single points on those. Each supercell's energy follows our DFT code's search for lower electronic states, magnetic ones included. The reference is a perfect supercell of 576 atoms with the same length along the line. Forces are under 0.02 eV/Å, at the k-point (¼, ¼, ¼). Charged cells have Kumagai and Oba's correction, with r²SCAN's static permittivity (a mean of 6.9), and the two cells are aligned by the potential at the atoms farthest from the cores. A charge counts only where our own test finds its carriers bound to the defect, and not spread through the cell or along a core. A carrier that only a hybrid's own relaxation would trap is missed.", "search": "At the core the learned potential PET-MAD made 53 relaxations, from unlike sites and from random leaps. At each charge of the main search another learned potential relaxed 30 starts. DFT relaxed 12 structures: the lowest of those and some sites picked for their strain or bonding, and at other charges its own lowest. The perfect crystal was searched likewise, with 3 in DFT.", "known_errors": "This kind of calculation missed its small check against measurements. In Si, r²SCAN binds neutral O 44% and neutral B 90% more strongly than measured, and neutral Au 53% more weakly, though measurements average over sites. A weaker check of sites, mostly against images of nitride alloys, passed with 9 of 10: in eight cases in GaN, AlN and diamond (four from one experiment) r²SCAN puts the solute on the observed side of the core, as its size alone would, and in GaN it picks the dislocation that gathers more Al, but not the one that gathers more Mg. Binding energies in other hosts, and the charge levels, are unchecked. In 15 repeats, a cell with 1.8 times the atoms changed r²SCAN's binding by 0.025 eV (3%) on average, and by up to 0.08 eV (20%) for a charged dopant in GaAs. In 5, a longer line changed it by 0.016 eV (1%) on average. In 29 random cases, two searches from different seeds, one twice as wide and neither with exchanges of atoms, gave main values within 0.05 eV in 25. For a vacancy and an interstitial in SiC they differed by 0.6 and 0.7 eV (19 and 66%). In 6 cases the energy at some charge differed by over 0.1 eV, so the other charges and the levels are less sure. On 67 bindings in 14 semiconductors, r²SCAN in VASP differed by 0.024 eV (2%) on average, and at most by 0.18 eV (43%), for Cu in InP. That leaves out five in which VASP ended in another spin state, and those in which it gave no value. In 58 tests of r²SCAN, PBEsol and RPBE on small cells, these settings gave forces within 0.5% of those at 600 eV with the default cores.", "charge": {"at_the_core": 1, "in_the_perfect_crystal": 1}, "binding_energy_eV": {"r²SCAN": 2.35, "HSE06": 2.32, "dielectric-dependent r²SCAN hybrid": 2.36}, "agreement": "All find attraction. They span 0.04 eV, or 2% of their mean size.", "by_charge": {"+1": {"r²SCAN at the core": "4 N at 1.82–1.88 Å, 0.0 μB", "r²SCAN in the perfect crystal": "4 N at 1.81 Å, 0.0 μB", "binding_eV": {"r²SCAN": 2.35, "HSE06": 2.32}}, "0": {"r²SCAN at the core": "5 N + 1 B at 1.87–2.32 Å, 1.0 μB", "r²SCAN in the perfect crystal": "4 N at 1.85 Å, 1.0 μB", "binding_eV": {"r²SCAN": 2.7, "HSE06": 2.62}}, "−1": {"r²SCAN at the core": "4 N at 1.70–2.01 Å, 0.0 μB", "r²SCAN in the perfect crystal": "4 N at 1.87–1.90 Å, 2.0 μB", "binding_eV": {"r²SCAN": 4.83, "HSE06": 4.59}}}, "charge_levels": {"about": "Transitions between the charges that count, in eV above the perfect crystal's valence edge, so with no shallow, hydrogen-like ones. HSE06 has only the charges that r²SCAN makes stable, or nearly so, in or near its gap, at the core or in the crystal. The core's are given only within the window in which the clean core stays neutral, as judged by the clean array's bands and by opening or forming a bond to trap two carriers, with like trials of one.", "r²SCAN": {"crystal's_gap": 5.0, "in_the_perfect_crystal": {"+1/0": 2.91, "0/−1": 4.84}, "window": [1.66, 3.68], "at_the_core": {"+1/0": 2.55, "0/−1": 2.71}, "binding_eV_with_the_Fermi_level_at_the_window's_ends": [2.35, 3.67]}, "HSE06": {"crystal's_gap": 5.79, "in_the_perfect_crystal": {"+1/0": 3.24, "0/−1": 5.45}, "window": [1.71, 4.51], "at_the_core": {"+1/0": 2.94, "0/−1": 3.48}, "binding_eV_with_the_Fermi_level_at_the_window's_ends": [2.32, 3.65]}}, "by_place": {"about": "r²SCAN's binding at each unlike place that it relaxed, with the charge 0 there and in the perfect crystal.", "columns": ["x from the core's middle (Å)", "y", "the clean site's volume (% over the crystal's)", "nearest atoms", "binding (eV)"], "rows": [[0.9, 2.2, 4.6, "5 N + 1 B at 1.87–2.32 Å", 2.7], [-0.4, 0.4, 11.2, "4 N at 1.69–2.03 Å", 2.6], [1.6, 0.2, 1.1, "4 N at 1.75–1.98 Å", 2.6], [-2.5, 0.4, -1.1, "4 N + 1 B at 1.84–2.23 Å", 1.66], [2.6, -1.8, 0.5, "4 N at 1.84–1.88 Å", 1.06], [6.4, -6.0, 0.3, "4 N at 1.84–1.86 Å", 0.16, "between the dislocations"]]}, "structures_in_r²SCAN": {"about": "Of the main states. Atoms are given in Å from the guest, with z along the line, and at the core y normal to {111}. The crystal's nearest neighbours are 1.56 Å apart. A Löwdin charge depends on its basis, and suits only a comparison of the two places.", "clean_core": {"period_ang": 2.55, "in_5.11_ang_of_line": {"rings_of_3_4_5_or_7_atoms": {}, "atoms_without_their_four_usual_neighbours": {"B bonded to 3 N": 2, "N bonded to 3 B": 2}}, "shortest_and_longest_bonds_ang": {"B–N": [1.35, 1.72]}, "least_and_greatest_bond_angle_deg": [99, 122]}, "at_the_core": {"ang_from_the_core's_middle": 2.5, "clean_site's_Voronoi_volume_percent_over_the_crystal's": 4.6, "clean_site's_neighbours": {"N": 4}, "electron's_potential_energy_at_the_clean_site_over_the_far_atoms'_eV": -0.28, "nearest_atoms": "4 N at 1.82–1.88 Å", "ang_off_its_site": 0.36, "host_atoms_that_moved_over_0.3_bonds": 0, "Lowdin_charge_e": 1.32, "moment_added_to_the_cell_muB": 0.0, "charge_correction_eV": 0.17, "atoms": ["Ti 0.00 0.00 0.00", "N 0.93 -0.55 1.47", "N 0.11 1.79 0.43", "N -1.64 -0.50 0.78", "N 1.10 -0.68 -1.37", "B -2.28 0.09 -0.50", "N -1.37 -0.48 -1.85", "B 0.24 -0.03 -2.36", "B -0.67 2.20 -0.79", "B 0.98 -2.15 1.07", "N 0.14 1.55 -2.18", "B -1.56 -1.97 0.96", "B 1.63 2.15 0.28", "B 2.39 0.01 1.38", "B 2.47 -0.03 -1.24", "N -2.15 1.63 -0.61"]}, "in_the_perfect_crystal": {"nearest_atoms": "4 N at 1.81 Å", "ang_off_its_site": 0.01, "host_atoms_that_moved_over_0.3_bonds": 0, "Lowdin_charge_e": 1.31, "moment_added_to_the_cell_muB": 0.0, "charge_correction_eV": 0.18, "atoms": ["Ti 0.00 0.00 0.00", "N 0.01 1.81 0.00", "N -1.70 -0.61 0.00", "N 0.86 -0.61 1.47", "N 0.86 -0.61 -1.47", "B 0.01 -0.01 -2.62", "B 0.01 -0.01 2.62", "B -0.75 2.15 -1.31", "B -0.75 2.15 1.31", "B -2.28 -0.01 -1.31", "B -2.28 -0.01 1.31", "B 1.52 2.15 0.00", "B -1.52 -2.15 0.00", "B 2.28 -0.01 -1.32", "B 2.28 -0.01 1.32", "B 0.77 -2.15 -1.32", "B 0.77 -2.15 1.32"]}}, "run_times": ["r²SCAN relaxation of the host alone in the dipole's cell, with a search for lower electronic states, in our DFT code (576 atoms): 15 s on one H100.", "a search of a defect's sites and shapes, with the learned potential PET-MAD, 2 runs (576 atoms): 272 to 391 s each on 16 vCPUs (Intel Xeon).", "r²SCAN relaxation of the defect in the dipole's cell, with a search for lower electronic states, in our DFT code, 12 runs (576 atoms): 22 to 40 s each on one H100.", "relaxations with a learned potential, and not DFT, 6 runs (576 atoms): 7 to 12 s each on one shared H100.", "r²SCAN relaxation of the host after the guest has left, in the dipole's cell, with a search for lower electronic states, in our DFT code, 3 runs (576 atoms): 17 to 23 s each on one H100.", "HSE06 single point of the defect in the dipole's cell, with a search for lower electronic states, in our DFT code, 3 runs (576 atoms): 27 to 48 s each on one H100.", "HSE06 single point of the host alone in the dipole's cell, with a search for lower electronic states, in our DFT code (576 atoms): 22 s on one H100.", "r²SCAN relaxation of carriers that the clean core traps, in the dipole's cell, with a search for lower electronic states, in our DFT code, 8 runs (576 atoms): 23 to 86 s each on one H100.", "HSE06 single point of carriers that the clean core traps, in the dipole's cell, with a search for lower electronic states, in our DFT code (576 atoms): 24 s on one H100.", "dielectric-dependent r²SCAN hybrid single point of the defect in the dipole's cell, with a search for lower electronic states, in our DFT code (576 atoms): 50 s on one H100.", "dielectric-dependent r²SCAN hybrid single point of the host alone in the dipole's cell, with a search for lower electronic states, in our DFT code (576 atoms): 36 s on one H100.", "r²SCAN relaxation of the host alone in the perfect supercell, with a search for lower electronic states, in our DFT code (576 atoms): 13 s on one H100.", "r²SCAN relaxation of the defect in the perfect supercell, with a search for lower electronic states, in our DFT code, 3 runs (576 atoms): 20 to 37 s each on one H100.", "HSE06 single point of the defect in the perfect supercell, with a search for lower electronic states, in our DFT code, 3 runs (576 atoms): 25 to 45 s each on one H100.", "HSE06 single point of the host alone in the perfect supercell, with a search for lower electronic states, in our DFT code (576 atoms): 31 s on one H100.", "dielectric-dependent r²SCAN hybrid single point of the defect in the perfect supercell, with a search for lower electronic states, in our DFT code (576 atoms): 31 s on one H100.", "dielectric-dependent r²SCAN hybrid single point of the host alone in the perfect supercell, with a search for lower electronic states, in our DFT code (576 atoms): 41 s on one H100."]}